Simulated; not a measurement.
{"formula": "BaAuZn2Al", "space_group": "I4mm", "property": "Bader charges", "method": {"name": "r²SCAN, with Bader's analysis of the density", "program": "our DFT code", "known_error": "In our tests on over 100 crystals, our DFT code's and VASP's mean charges of an element differed by 0.01 e in the median, and by about 0.3 e at most, in perchlorates, where our DFT code's match a calculation with all the electrons."}, "notes": ["A Bader charge is not an oxidation state: in a salt it's usually smaller, and in an alloy it also counts how the atoms share the space.", "Our own script averages the atoms' charges, and gives any maximum of the density on a bond between two like atoms of a non-metal or metalloid to those atoms.", "Electrons between the atoms, as in an electride, count as an atom's unless the density has a maximum there.", "The values leave out spin–orbit coupling."], "values": {"mean_charges_e": {"Ba": 1.26, "Au": -1.34, "Zn": -0.29, "Al": 0.65}, "mean_basin_volumes_Å3": {"Ba": 25.9, "Au": 30.4, "Zn": 20.2, "Al": 16.3}}, "structure": {"cell": {"a": 4.652, "c": 10.433}, "sites": [["Ba", "2a", 0, 0, 0], ["Au", "2a", 0, 0, 0.3813], ["Zn", "4b", 0, 0.5, 0.2474], ["Al", "2a", 0, 0, 0.6292]], "relaxed_in": "r²SCAN", "starting_structure": "a calculated one from the Open Quantum Materials Database"}, "ground_state": {"method": "r²SCAN", "program": "our DFT code", "energy_above_hull_meV_per_atom": 97, "magnetic_order": "none"}, "run_times": {"this_property": ["Our DFT code, r²SCAN single point with Bader charges (5 atoms, 864 k-points): 29 s on 4 vCPUs (Intel Xeon)."]}}